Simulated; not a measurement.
{"title": "Selective deposition: Cu(hfac)₂ [bis(hexafluoroacetylacetonato)copper] on a layer of the inhibitor SiMe₃(NMe₂) [(dimethylamino)trimethylsilane] on methylated amorphous SiO₂ (a model of SiOCH), with 2.8 Si–CH₃ and 1.4 OH per nm²", "layer": {"each_molecule_binds_by": "SiMe₃(NMe₂) + H* → SiC₃H₉* + C₂H₇N", "molecules_in_the_full_cell": 1, "molecules_per_nm2": 0.7, "note": "The layer is taken as given here, whether or not it would form and last at a process's temperature."}, "notation": "A star marks what is bound to the surface, and an inhibitor's group is written as its formula in square brackets.", "series": [{"series": "Selective deposition: Cu(hfac)₂ [bis(hexafluoroacetylacetonato)copper] on a layer of SiMe₃(NMe₂) [(dimethylamino)trimethylsilane] on each surface", "what_changes": "the surface"}, {"series": "Selective deposition: each precursor on a layer of SiMe₃(NMe₂) [(dimethylamino)trimethylsilane] on methylated amorphous SiO₂ (a model of SiOCH), with 2.8 Si–CH₃ and 1.4 OH per nm²", "what_changes": "the precursor"}, {"series": "Selective deposition: Cu(hfac)₂ [bis(hexafluoroacetylacetonato)copper] on a layer of each inhibitor on methylated amorphous SiO₂ (a model of SiOCH), with 2.8 Si–CH₃ and 1.4 OH per nm²", "what_changes": "the inhibitor"}], "method": {"slab": "The slab was cut from a glass that the learned potential PET-MAD-S 1.6 quenched from the melt, and that r²SCAN+rVV10 relaxed to zero stress. Its lower part is held, and the cut bonds there are capped with H or OH. That potential chose which silanols to condense, and CH₃ then took the place of four of the six OH that were left. One OH lies in the open, and the other is sheltered, on a Si that also bears a CH₃. r²SCAN+rVV10 relaxed that, and found none of a learned potential's annealed forms lower. Learned potentials proposed the layer's packing. For this record DFT relaxed all but the 34 held atoms of the slab's 121 (Si₃₀C₇H₂₈O₅₆), in a periodic cell of 12.05 by 12.04 Å at 91° (1.45 nm²) that is 30 Å high.", "dft": "Plane-wave PAW DFT, with a cutoff of 570 eV (around which the plane waves fade out), the Γ point alone, Gaussian smearing of 0.01 eV and a dipole correction. Each gas is one molecule in a box, at the same cutoff. Structures were converged on r²SCAN+rVV10's own forces, to 0.05 eV/Å, or at worst 0.1, unless a doubt says otherwise, by our optimiser, in which a learned potential only chooses the next point. Each energy is then a single point with a search for lower electronic states, magnetic ones included. The values in HSE06-D3(BJ), optB88-vdW, rev-vdW-DF2 and ωB97M-V are such single points on r²SCAN+rVV10's structures, and not those methods' own minima or saddles.", "search": "The structures were proposed by the potential PET-MAD (PET-MAD-S 1.6, learned from r²SCAN without spin), with D3(BJ) added. For binding, the whole precursor was dropped on the layer from up to 32 starts, and the lowest were briefly annealed with the layer. A reaction's own start counts as bound too, unless the potential's way in to it has a hump that would hinder it. A lower start behind such a hump is noted, or listed as a reaction if it binds by over 1.8 eV. Each search's energies count from the lowest, in DFT, of a few forms of the layer alone, among them any lower one that it had itself made. These reactions were searched, unless a note says otherwise: the sort that is fastest on the clean face and up to two others, at the roomiest places that the layer leaves, and the likeliest of a few sorts of attack on the inhibitor. For each, the precursor was lowered into the layer from up to 32 starts, held with its bonds half made, and annealed. The lowest structures were climbed to saddles, or scanned along those bonds. Where the top was low, the precursor was also drawn back out by stages, to look for a higher point on its way in. DFT then converged the best path's top and its products, but didn't follow the path between them. A saddle has a negative curvature in DFT along the reacting bonds, and may have soft unstable motions besides. Where none was reached, the top is a structure that springs held, without the springs' energy, which can lie above or below the true saddle. Where the way in has a top too, the values are for the one whose free energy at 500 K is estimated to be higher, and each rate takes whichever is higher by its own method and temperature. A second learned potential also annealed some of the best structures, and its structure is used where DFT found that clearly lower. A lower pose or path, or another reaction altogether, may exist.", "states": "All of these are r²SCAN+rVV10's, unless a key names another method. An atom's number is its place in the cell, and a bonded neighbour is any atom within about 1.3 times the sum of the covalent radii, which at a saddle can be a mere contact. Energies count from the surface before the step, with any arriving gas far away. Atoms' moments are Hirshfeld's. A slab's gap and edges are those of the whole thin slab at its k-points, surface states and underside included, so they aren't the material's own. The dipole is the whole cell's, and is positive where its positive end is on top. The room above a site is the mean distance to the inhibitors' nearest heavy atom from points 1.5, 3 and 4.5 Å above it, each counted up to 6 Å. Positions are those of the precursor and the atoms that hold it, with the vacuum along +z.", "rates": "Rates are by transition-state theory, from each named method's energies on r²SCAN+rVV10's structures, with a value for each temperature. The spread is the range of the methods' logarithms. rev-vdW-DF2 and optB88-vdW are close kin, so their agreement shows little. Gases are ideal, with their translation, rigid rotation, symmetry number and spin. Estimated vibrations come from a rule of ours, which turns a gas's rigid motions into soft vibrations and is fitted to calculated ones, so their prefactors are only typical ones. On 919 calculated states, most of them outside that fit, it misses the free energy's thermal part by 12% on average (about 13-fold in a rate at 280 °C), and by far more with bulky ligands, so it's shifted to match a like calculated state where there is one. For a bulky precursor that is bonded or reacting on an insulator's layer, that shift instead comes from fits of ours to how tightly its structure is held, made on about 4,000 calculated states. With each face left out in turn, they miss those states' thermal part by 5% on average (about threefold in a rate at 250 °C). They're less sure in the most crowded states, and at a top that is no saddle. Every site is taken to cover 0.2 nm², to match the calculated one, to ignore its neighbours and to trap each molecule that strikes it while it's empty. Desorption follows from that by detailed balance. “At once” marks a constant over kT/h, about 10¹³ s⁻¹, where this theory fails and no spread is given. A reaction's rate is how fast an unreacted site is converted for good, if that were its only reaction. A product can fall back until its by-product leaves, or until a further step uses it up, which is assumed to take a second. Only the time that a site spends unreacted is counted, so a rate can exceed that step's. The rate includes the wait for a molecule, so it can't exceed the collisions, and methods that all reach that limit may still differ on the barrier. Tunnelling, other conformers and a weakly bound molecule's free gliding are left out, so the spread isn't the whole error. These are single steps on an ideal face, and not rates of growth."}, "known_errors": ["This method's transition states missed our check against measurements: r²SCAN+rVV10 put 18 of 19, mostly of small molecules on silicon and metals, lower against the gas than experiments do, and was off by 0.38 eV on average (76% of their mean size, or 3.7 decades in a rate at 250 °C), and rev-vdW-DF2 by 0.30 eV (59%). A second check judged r²SCAN+rVV10's mean errors by pass marks that we fixed beforehand. Its measurements are mostly of small molecules, and its desorptions mostly of weakly bound ones, near 200 K. The 55 free-energy barriers to desorption from metals were 22% off, mostly too high, which passes, but is no better than guessing one value for all (rev-vdW-DF2 was 30% off, mostly too low, and misses). Without Au and Ag r²SCAN+rVV10's error is 32%, which would miss. The 31 on bare oxides and graphite were 18% off, which passes (rev-vdW-DF2 was 29% off, and misses). The 20 prefactors of desorption were 1.5 decades off, mostly too high, which only just passes, but is no better than guessing one value for all. The 16 free-energy barriers to a first reaction on metals were 26% off, mostly too low, which misses (rev-vdW-DF2 was 26% off, mostly too low, and misses). The 14 free-energy barriers to a layer's decomposition on metals were 51% off, mostly too high, which misses, and is no better than guessing one value for all (rev-vdW-DF2 was 50% off, and misses). The worst was four times too high, in a perfect layer that left its fragments no free site, and 3 more layers gave no value. The 10 chances that a precursor reacts at a collision were 4.2 decades off, too high in 8, which misses, and is no better than guessing one value for all (rev-vdW-DF2 was 4.0 decades off, too high in 8, and misses). About half of those references are our estimates from the dose that saturates a face, whereas the calculation is for its best site. The 12 chances that H₂ or CH₄ reacts at a collision with a metal were 1.6 decades off, too high in 12, which passes (rev-vdW-DF2 was 1.0 decades off, too high in 10, and passes). The 43 full layers' densities were 27% off, which misses. On metals the outcome was right for 42 of 43 molecules that react on heating, and 18 of 27 that leave whole, which misses. Another 5 of its slowest cases hadn't ended. No rate was checked for a precursor of Mo, Ru or Hf, on a native oxide, or for any precursor on a layer.", "The layer is one packing in a small periodic cell, on an ideal slab, and a missing molecule repeats in every cell. A real layer has a range of gaps, and boundaries and dirt, and can spread aside to make room. A co-reactant can also change it, as by hydrolysing a silane's remaining ligands. So these numbers don't say whether a real film grows. No barrier in a layer has been checked against a measurement.", "Forty cases on layers were searched again, from another seed and with twice the effort. In r²SCAN+rVV10, 76 bound states moved by 0.06 eV on average (5% of the binding), and three were lower by 0.2 to 0.9 eV. 126 reactions' tops moved by 0.15 eV (13% of their mean distance from the gas's level): 12 were lower by 0.2 to 1.3 eV, and 14 higher by 0.2 to 1.0. So the fastest rate at 250 °C moved over a hundredfold on 17 of 75 faces. Both searches share their potentials and their rules for sites, and can miss the same path.", "Outside the rates, energies are electronic ones, extrapolated to no smearing, with no zero-point, thermal or entropy terms and no spin–orbit coupling. They hold for this slab and coverage, and the slab's size wasn't varied for this case.", "These are calculated steps on ideal slabs, and no forecast of whether or where a film grows, even where the methods agree. A rule that we built on such steps called 22 of 50 published cases of selective deposition rightly (44%), where always saying “no selectivity” gets 25.", "The SiOCH slab may not be in its lowest form. "], "doubts": ["This is one patch of 1.5 nm² of one glass, whose sites differ from each other and from other patches'. It has strained small rings, and hollows about 5 Å deep. Its methyls are all on top, where a real low-k film also has them inside, and often pores."], "on_the_full_layer": {"the_layer_alone": {"room_above_the_roomiest_site_Å": 6.0, "gap_eV": {"r²SCAN+rVV10": 5.81, "HSE06-D3(BJ)": 6.68}, "band_edges_from_the_vacuum_eV": {"r²SCAN+rVV10": {"highest_filled": -7.05, "lowest_empty": -1.24}, "HSE06-D3(BJ)": {"highest_filled": -7.72, "lowest_empty": -1.04}}, "dipole_e_Å": 0.0}, "binding": {"doubts": ["Some of these results are doubtful; see the notes after them."], "value": {"quantity": "adsorption energy of the whole precursor, which is negative where it binds", "eV": {"r²SCAN+rVV10": -1.03, "HSE06-D3(BJ)": -0.87, "optB88-vdW": -1.35, "rev-vdW-DF2": -0.77, "ωB97M-V": -1.08}, "agreement": "The slab's 5 methods with dispersion agree on the sign, and span 0.58 eV, or 56% of r²SCAN+rVV10's value."}, "held_by": "no bond or hydrogen bond, going by distances", "shortest_distances_Å": {"its F to an inhibitor's H": 2.33}, "height_of_its_Cu_above_the_undisturbed_layer's_highest_heavy_atom_Å": -0.6, "bader_charge_of_the_bound_molecule_e": -0.05, "notes_on_the_results": {"doubts": ["The bound precursor comes within 2.9 Å of its periodic image, so its energy includes that contact."]}}, "reactions": [{"sort": "exchange of its hfac with the face's O–H", "equation": "O–H* + Cu(hfac)₂ → O–Cu(hfac)* + Hhfac", "outcome": "Its products lie above any top that was found, so it rises to them.", "values": [{"quantity": "reaction energy with its last product in the gas, from the layer and the gas apart", "eV": {"r²SCAN+rVV10": 1.11, "HSE06-D3(BJ)": 1.13, "optB88-vdW": 0.96, "rev-vdW-DF2": 1.12, "ωB97M-V": 1.07}, "agreement": "The slab's 5 methods with dispersion agree on the sign, and span 0.17 eV, or 15% of r²SCAN+rVV10's value."}], "states": [{"state": "the surface without what leaves", "energy_eV": 1.11, "lengths_Å": {"Cu122–O107": 1.8}, "height_of_its_Cu_above_the_undisturbed_layer's_highest_heavy_atom_Å": -1.6, "bonded_neighbours_Å": {"O107": "Si72 1.62, Cu122 1.80", "Cu122": "O107 1.80, O128 1.86, O135 1.93"}, "bader_charges_e": {"O107": -1.42, "Cu122": 1.19}, "moments_muB": {"cell": 1.0, "Cu122": 0.64, "O107": 0.13, "O135": 0.11}, "gap_eV": {"r²SCAN+rVV10": 1.4, "HSE06-D3(BJ)": 3.23}, "dipole_e_Å": 0.42}], "positions_Å": {"the surface without what leaves": "Si72 8.42 5.81 14.61; O107 8.94 4.33 15.02; Cu122 9.22 3.95 16.75; F123 10.29 1.69 20.64; C124 9.21 2.47 20.63; F125 9.09 3.04 21.83; F126 8.14 1.70 20.42; C127 9.31 3.52 19.50; O128 9.31 3.00 18.35; C129 9.39 4.87 19.84; C130 9.42 5.84 18.85; C131 9.52 7.33 19.24; F132 9.57 7.50 20.57; F133 10.62 7.86 18.70; F134 8.46 8.00 18.77; O135 9.36 5.68 17.60; H136 9.40 5.16 20.88"}, "notes_on_the_results": {"doubts": ["In the learned potential its products didn't keep the equation's bonds while they lay together on the surface, so only their energy apart is given."]}}, {"sort": "an attack across the Si–O bond that anchors the inhibitor", "equation": "O–[C₃H₉Si]* + Cu(hfac)₂ → O–Cu(hfac)* + [C₃H₉Si]hfac", "outcome": "DFT converged a saddle. On the way in between the inhibitors, the potential found no hump that lay above both its own top of the reaction and a level 1.1 eV under the gas.", "doubts": ["Some of these results are doubtful; see the notes after them."], "values": [{"quantity": "energy of the saddle, from the layer and the gas apart", "eV": {"r²SCAN+rVV10": 0.94, "HSE06-D3(BJ)": 1.24, "optB88-vdW": 0.72, "rev-vdW-DF2": 1.2, "ωB97M-V": 0.85}, "agreement": "The slab's 5 methods with dispersion agree on the sign, and span 0.52 eV, or 55% of r²SCAN+rVV10's value."}, {"quantity": "barrier, from the bound precursor to the saddle", "eV": {"r²SCAN+rVV10": 1.97, "HSE06-D3(BJ)": 2.11, "optB88-vdW": 2.07, "rev-vdW-DF2": 1.97, "ωB97M-V": 1.93}, "agreement": "The slab's 5 methods with dispersion span 0.18 eV, or 9% of r²SCAN+rVV10's value."}, {"quantity": "reaction energy with all the products on the surface, from the layer and the gas apart", "eV": {"r²SCAN+rVV10": 0.19, "HSE06-D3(BJ)": 0.32, "optB88-vdW": -0.08, "rev-vdW-DF2": 0.38, "ωB97M-V": 0.09}, "agreement": "The slab's 5 methods with dispersion disagree on the sign, and span 0.46 eV, or 242% of r²SCAN+rVV10's value."}, {"quantity": "reaction energy with its last product in the gas, from the layer and the gas apart", "eV": {"r²SCAN+rVV10": 1.31, "HSE06-D3(BJ)": 1.32, "optB88-vdW": 1.08, "rev-vdW-DF2": 1.22, "ωB97M-V": 1.19}, "agreement": "The slab's 5 methods with dispersion agree on the sign, and span 0.24 eV, or 18% of r²SCAN+rVV10's value."}], "states": [{"state": "the reaction's top", "energy_eV": 0.94, "lengths_Å": {"Si109–O128": 1.88, "Cu122–O106": 1.9, "Si109–O106": 2.22, "Cu122–O128": 2.24, "Cu122–O135": 2.04}, "height_of_its_Cu_above_the_undisturbed_layer's_highest_heavy_atom_Å": -1.0, "bonded_neighbours_Å": {"O106": "Si71 1.61, Si109 2.22, Cu122 1.90", "Si109": "C110 1.85, C114 1.87, C118 1.89, O128 1.88, O106 2.22", "Cu122": "O149 1.90, O106 1.90, O142 1.95, O135 2.04", "O128": "C127 1.29, Si109 1.88"}, "bader_charges_e": {"O106": -1.5, "Si109": 3.0, "Cu122": 1.28, "O128": -1.35}, "moments_muB": {"cell": 1.0, "Cu122": 0.66}, "gap_eV": {"r²SCAN+rVV10": 1.83, "HSE06-D3(BJ)": 3.39}, "dipole_e_Å": -0.06}, {"state": "the products on the surface", "energy_eV": 0.19, "lengths_Å": {"Si109–O128": 1.76, "Cu122–O106": 1.83, "Si109–O106": 3.62, "Cu122–O128": 2.88, "Cu122–O135": 1.99}, "height_of_its_Cu_above_the_undisturbed_layer's_highest_heavy_atom_Å": -0.7, "bonded_neighbours_Å": {"O106": "Si71 1.58, Cu122 1.83", "Si109": "O128 1.76, C114 1.84, C110 1.85, C118 1.85", "Cu122": "O106 1.83, O149 1.90, O142 1.94, O135 1.99", "O128": "C127 1.29, Si109 1.76"}, "bader_charges_e": {"O106": -1.48, "Si109": 3.01, "Cu122": 1.27, "O128": -1.38}, "moments_muB": {"cell": 1.0, "Cu122": 0.67}, "gap_eV": {"r²SCAN+rVV10": 1.91, "HSE06-D3(BJ)": 3.66}, "dipole_e_Å": 0.21}, {"state": "the surface without what leaves", "energy_eV": 1.31, "lengths_Å": {"Cu122–O106": 1.76}, "height_of_its_Cu_above_the_undisturbed_layer's_highest_heavy_atom_Å": -2.1, "bonded_neighbours_Å": {"O106": "Si71 1.60, Cu122 1.76", "Cu122": "O106 1.76, O142 1.86, O149 1.87"}, "bader_charges_e": {"O106": -1.43, "Cu122": 1.18}, "moments_muB": {"cell": 1.0, "Cu122": 0.61, "O106": 0.14}, "gap_eV": {"r²SCAN+rVV10": 1.66, "HSE06-D3(BJ)": 3.5}, "dipole_e_Å": -0.04}], "notes_on_the_results": {"doubts": ["Its saddle wasn't followed down to the reactants and the products."]}}], "rates": {"celsius": [150, 250, 350], "gas_pressure_Pa": 10, "log10_collisions_with_a_site_per_second": [4.1, 4.0, 4.0], "the_whole_molecule": {"vibrations": "estimated", "entropy_of_adsorption_J_per_mol_K_at_250_C_and_1_bar": -205, "desorption": {"log10_prefactor_per_second_at_250_C": 18.5, "arrhenius_activation_energy_eV_at_250_C": {"r²SCAN+rVV10": 0.91, "rev-vdW-DF2": 0.66, "optB88-vdW": 1.24, "HSE06-D3(BJ)": 0.76, "ωB97M-V": 0.97}, "log10_rate_constant_per_second": {"r²SCAN+rVV10": [7.6, 9.7, 11.1], "rev-vdW-DF2": [10.7, 12.2, "at once"], "optB88-vdW": [3.7, 6.6, 8.5], "HSE06-D3(BJ)": [9.5, 11.2, 12.4], "ωB97M-V": [6.9, 9.1, 10.6], "spread": [7.0, 5.6, null]}}, "log10_share_of_sites_taken_if_it_did_not_react": {"r²SCAN+rVV10": [-3.5, -5.7, -7.1], "rev-vdW-DF2": [-6.6, -8.1, -9.2], "optB88-vdW": [-0.2, -2.5, -4.5], "HSE06-D3(BJ)": [-5.4, -7.2, -8.4], "ωB97M-V": [-2.8, -5.1, -6.6], "spread": [6.4, 5.6, 4.7]}}, "reactions": [{"equation": "O–H* + Cu(hfac)₂ → O–Cu(hfac)* + Hhfac", "note": "Its energy rises all the way to its products, with no transition state.", "vibrations": "estimated", "log10_chance_that_a_colliding_molecule_reacts_before_it_leaves": {"r²SCAN+rVV10": [-13.5, -11.0, -9.3], "rev-vdW-DF2": [-13.5, -11.0, -9.3], "optB88-vdW": [-11.7, -9.5, -8.1], "HSE06-D3(BJ)": [-13.7, -11.2, -9.5], "ωB97M-V": [-13.0, -10.6, -9.0], "spread": [2.0, 1.7, 1.4]}, "log10_rate_per_site_per_second_if_it_were_the_only_reaction": {"r²SCAN+rVV10": [-9.4, -7.0, -5.3], "rev-vdW-DF2": [-9.5, -7.0, -5.4], "optB88-vdW": [-8.1, -5.5, -4.1], "HSE06-D3(BJ)": [-9.6, -7.2, -5.5], "ωB97M-V": [-8.9, -6.6, -5.0], "spread": [1.5, 1.7, 1.4]}}, {"equation": "O–[C₃H₉Si]* + Cu(hfac)₂ → O–Cu(hfac)* + [C₃H₉Si]hfac, where the inhibitor's group is in square brackets", "vibrations": "estimated", "over_its_transition_state_from_the_bound_molecule": {"log10_prefactor_per_second_at_250_C": 11.8, "log10_rate_constant_per_second": {"r²SCAN+rVV10": [-11.3, -6.9, -3.9], "rev-vdW-DF2": [-11.3, -6.9, -3.9], "optB88-vdW": [-12.4, -7.8, -4.7], "HSE06-D3(BJ)": [-13.0, -8.2, -5.0], "ωB97M-V": [-10.8, -6.5, -3.6], "spread": [2.2, 1.7, 1.4]}}, "log10_rate_per_site_per_second_if_it_were_the_only_reaction": {"r²SCAN+rVV10": [-14.8, -12.5, -11.0], "rev-vdW-DF2": [-17.9, -15.0, -13.1], "optB88-vdW": [-12.6, -10.4, -9.1], "HSE06-D3(BJ)": [-18.3, -15.4, -13.4], "ωB97M-V": [-13.7, -11.6, -10.2], "spread": [5.7, 5.0, 4.3]}}]}}, "run_times": ["annealing of the layer with the learned potential PET-MAD and D3(BJ) (121 atoms): 353 s on 16 vCPUs (AMD EPYC).", "search for the precursor's poses on the layer with the learned potential PET-MAD and D3(BJ) (150 atoms): 825 s on 16 vCPUs (Intel Xeon).", "search for the precursor's reaction in the layer with the learned potential PET-MAD and D3(BJ), 2 runs (150 atoms): 3,165 to 3,487 s each on 16 vCPUs (AMD EPYC, Intel Xeon).", "r²SCAN+rVV10 relaxation of a molecule in the DFT code, with the learned potential PET-MAD choosing the steps, 2 runs (27 to 29 atoms): 31 to 97 s each on 16 vCPUs (AMD EPYC).", "r²SCAN+rVV10 single point of a molecule in the DFT code, with a search for lower electronic states, 2 runs (27 to 29 atoms): 53 to 57 s each on 16 vCPUs (AMD EPYC).", "r²SCAN+rVV10 relaxation, with the learned potential PET-MAD choosing the steps, 9 runs (121 to 150 atoms): 34 to 486 s each on 16 vCPUs (AMD EPYC, Intel Xeon).", "anneals by molecular dynamics, and relaxations with a learned potential, and not DFT, 3 runs (150 atoms): 35 to 155 s each on one shared H100.", "r²SCAN+rVV10 single point, with a search for lower electronic states, 7 runs (121 to 150 atoms): 104 to 439 s each on 16 vCPUs (AMD EPYC, Intel Xeon).", "r²SCAN+rVV10 held relaxation, with the learned potential PET-MAD choosing the steps, 2 runs (150 atoms): 695 to 707 s each on 16 vCPUs (AMD EPYC).", "r²SCAN+rVV10 relaxation of a molecule in the DFT code, with the learned potential PET-MAD choosing the steps (15 atoms): 28 s on 8 vCPUs (AMD EPYC).", "r²SCAN+rVV10 single point of a molecule in the DFT code, with a search for lower electronic states (15 atoms): 30 s on 8 vCPUs (AMD EPYC).", "r²SCAN+rVV10 search for a saddle in the DFT code, with the learned potential PET-MAD choosing the steps, 2 runs (150 atoms): 756 to 1,524 s each on 16 vCPUs (AMD EPYC, Intel Xeon).", "search for a free molecule's chelates with the learned potential PET-MAD and D3(BJ), 2 runs (27 atoms): 74 to 75 s each on 8 vCPUs (AMD EPYC).", "rev-vdW-DF2 single point, with a search for lower electronic states (121 atoms): 36 s on 16 vCPUs (AMD EPYC).", "optB88-vdW single point, with a search for lower electronic states (121 atoms): 48 s on 16 vCPUs (AMD EPYC).", "HSE06-D3(BJ) single point, with a search for lower electronic states (121 atoms): 704 s on 16 vCPUs (Intel Xeon).", "ωB97M-V single point, with a search for lower electronic states (121 atoms): 406 s on 16 vCPUs (AMD EPYC).", "rev-vdW-DF2 single point of a molecule in the DFT code, with a search for lower electronic states, 2 runs (27 to 29 atoms): 28 to 85 s each on 16 vCPUs (AMD EPYC).", "optB88-vdW single point of a molecule in the DFT code, with a search for lower electronic states, 2 runs (27 to 29 atoms): 55 to 84 s each on 16 vCPUs (AMD EPYC, Intel Xeon).", "HSE06-D3(BJ) single point of a molecule in the DFT code, with a search for lower electronic states, 2 runs (27 to 29 atoms): 57 to 242 s each on 16 vCPUs (AMD EPYC, Intel Xeon).", "a run of the DFT code that needed more memory, 2 runs (29 to 150 atoms): 198 to 429 s each on 16 vCPUs (AMD EPYC).", "ωB97M-V single point of a molecule in the DFT code, with a search for lower electronic states (29 atoms): 550 s on 32 vCPUs (AMD EPYC).", "rev-vdW-DF2 single point of a molecule in the DFT code, with a search for lower electronic states (15 atoms): 26 s on 8 vCPUs (AMD EPYC).", "optB88-vdW single point of a molecule in the DFT code, with a search for lower electronic states (15 atoms): 75 s on 8 vCPUs (Intel Xeon).", "HSE06-D3(BJ) single point of a molecule in the DFT code, with a search for lower electronic states (15 atoms): 12 s on one H200.", "ωB97M-V single point of a molecule in the DFT code, with a search for lower electronic states (15 atoms): 20 s on one H100.", "ωB97M-V single point of a molecule in the DFT code, with a search for lower electronic states (27 atoms): 607 s on 16 vCPUs (Intel Xeon).", "rev-vdW-DF2 single points on 6 structures in the DFT code, with a search for lower electronic states (150 atoms): 1,124 s on 16 vCPUs (Intel Xeon).", "optB88-vdW single points on 6 structures in the DFT code, with a search for lower electronic states (150 atoms): 1,028 s on 16 vCPUs (Intel Xeon).", "HSE06-D3(BJ) single points on 6 structures in the DFT code, with a search for lower electronic states (150 atoms): 5,270 s on 16 vCPUs (Intel Xeon).", "ωB97M-V single points on 6 structures in the DFT code, with a search for lower electronic states (150 atoms): 3,357 s on 32 vCPUs (AMD EPYC)."]}